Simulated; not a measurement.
{"step": "SiCl3CH3* → SiCl2CH3* + Cl*", "face": "hexagonal MoSi₂(10-11)", "about": "Part of a network of reactions for the thermal atomic layer deposition of MoSi2 on itself. The slab was cut from the crystal at rev-vdW-DF2's lattice (a = 4.612, c = 6.600 Å), and is 6.8 Å thick, with its lowest 45% of atoms held and Si outermost. In rev-vdW-DF2 it had the lowest surface energy, by only 0.7%, of 24 endings of 6 low-index faces that aren't polar, each in its smallest cell, at chemical potentials midway between those of the film's equilibria with its two neighbouring solids. In rev-vdW-DF2's tests of this slab with Cl, CO and an adatom, a finer k-mesh than the energies' moved an energy of adsorption by up to 0.02 eV (1.5%), a wider cell (where the site was the same) by 0.02 eV (1.3%), and more held layers by 0.03 eV (2.0%), where the percentages are of those energies' mean size. The solid MoSi2 of a cycle's reactions is the usual form, against which this one's static energy is +0.028 eV an atom in rev-vdW-DF2. The film is taken to be this form of the crystal, though it may grow in another, or be amorphous.", "method": "Plane-wave PAW DFT in our DFT code. rev-vdW-DF2 made the structures and vibrations, from starts that learned potentials proposed, and r²SCAN+rVV10, optB88-vdW and RPBE are single points on those structures. optB88-vdW is close kin to rev-vdW-DF2, so their agreement shows little, and RPBE has no dispersion, so it binds large fragments too weakly. A star marks what is adsorbed. Each fragment is alone in its cell on a clean face, where a film that grows is crowded and rough. Energies are electronic, with no zero-point energy unless they say so. The slab is Mo18Si42, with its lowest 27 atoms held, in a cell of 1.07 nm² by 25 Å, with a dipole correction. Its k-mesh is 2×2 shifted for structures and 3×3 for energies, which are extrapolated from a Gaussian smearing of 0.2 eV. Each energy had a search for lower electronic states. rev-vdW-DF2's also tested for a magnet, and the other methods have spin only where it found one. Wavenumbers are with the slab held still, so by the reduced mass the stretch of a bond to one of its atoms is too low, by up to about half where that atom is much the lighter. Reactants and products are each at their lowest found, and apart, from runs that aren't among those timed here. For a metal complex that any cycle doses, a whole silane, H2, O2, O3 and N2O, that is only among the forms in which it lands from the gas. Free molecules and solids were relaxed in rev-vdW-DF2 too, in cells and meshes of their own, and each method has one cutoff for them and the slab. Atoms count as bonded within 1.22 times the sum of their covalent radii plus 0.1 Å, and hollows of different stacking aren't told apart.", "search": "The learned potential PET-MAD began 18 scans and 40 guesses with the bonds half made, and refined the lowest, which it also tried at 24 other places. Another learned potential climbed from 32 copies of the lowest tops. DFT tried 4 of the lowest paths, and a lower one may exist. Moves between sites and conformers are taken to be faster than the step. One calculator jumped between all these structures, which is the likely cause of any warning on its trajectory's energy.", "known_errors": ["Against 15 barriers of small molecules on Ru, Rh, Ir and NiAl, derived from measurements (three are those of functionals that match molecular beams, one of them RPBE), the mean absolute error was 0.41 eV (46% of the mean size) in rev-vdW-DF2, 0.50 (55%) in r²SCAN+rVV10, 0.35 (39%) in optB88-vdW and 0.16 (18%) in RPBE. On average rev-vdW-DF2 put the 7 from the gas 0.56 eV (77%) too low, the 5 splittings on the surface 0.29 eV (31%) too low and the 3 recombinations 0.28 eV (22%) too high. In rev-vdW-DF2, 29 differences between them of over 0.2 eV (0.87 on average) were 58% off, and 86% had the right sign. So rev-vdW-DF2 missed our pass mark (0.2 eV and 25%, with differences under 50% off and 85% right in sign). RPBE met it. Trends between faces are barely tested. No measured case had a halogen, a precursor or a large ligand, or was on Mo or a silicide.", "A random 162 steps were searched again on PET-MAD alone, about three times as hard and from another seed. In rev-vdW-DF2 its top was over 0.1 eV lower (about 14% of a typical barrier) in 24, and that much higher in 11. Only 10 of the lower ones were converged saddles that lead to the products, and those were at most 0.5 eV lower.", "As a test of the program alone, VASP made r²SCAN+rVV10 single points on the same structures for 1099 steps of smaller fragments without spin. Its barriers differed from our DFT code's by a mean 0.004 eV (0.6% of their mean size), and by at most 0.03."], "outcome": "The top is a saddle that was converged on DFT's forces, with a negative curvature along its mode. DFT relaxations from its two sides gave the structures before and after it. Those could stop at 0.05 eV/Å, so either may be a shelf and no true minimum.", "top_above_the_reactants_eV": {"rev-vdW-DF2": 0.88, "r²SCAN+rVV10": 0.99, "optB88-vdW": 0.93, "RPBE": 1.16, "range": "0.28 eV, 28% of their mean size (0.11 eV without RPBE)"}, "top_above_the_free_molecule_eV": {"rev-vdW-DF2": 0.41, "r²SCAN+rVV10": 0.51, "optB88-vdW": 0.35, "RPBE": 1.37, "range": "1.02 eV, 155% of their mean size (0.16 eV without RPBE)", "signs": "agree"}, "reaction_energy_eV": {"rev-vdW-DF2": -0.68, "r²SCAN+rVV10": -0.81, "optB88-vdW": -0.63, "RPBE": -0.28, "range": "0.53 eV, 88% of their mean size (0.18 eV without RPBE)", "signs": "agree"}, "rates": {"about": "By transition-state theory, at kT/h over the highest in free energy of the top and the two sides, with no tunnelling, diffusion or count of equivalent paths. Where two fragments meet, a constant is per site, and is to be multiplied by both coverages. The adsorbate's atoms vibrate harmonically on a rigid slab, with imaginary modes and those under 50 cm⁻¹ raised to that, which understates the entropy of what is loosely bound.", "°C": [200, 300, 400], "forward": {"rev-vdW-DF2_zero_point_change_to_the_top_eV": -0.01, "rev-vdW-DF2_prefactor_over_the_top_at_300_°C_per_s": "1.1e+12", "log10_rate_constant_per_s": {"rev-vdW-DF2": [2.8, 4.4, 5.5], "r²SCAN+rVV10": [1.6, 3.4, 4.7], "optB88-vdW": [2.2, 4.0, 5.2], "RPBE": [-0.2, 1.9, 3.4], "range": [3.0, 2.5, 2.1], "range_without_RPBE": [1.2, 1.0, 0.8]}}, "backward": {"rev-vdW-DF2_zero_point_change_to_the_top_eV": -0.01, "rev-vdW-DF2_prefactor_over_the_top_at_300_°C_per_s": "5.7e+12", "log10_rate_constant_per_s": {"rev-vdW-DF2": [-3.8, -0.9, 1.1], "r²SCAN+rVV10": [-6.4, -3.0, -0.7], "optB88-vdW": [-3.8, -0.9, 1.1], "RPBE": [-2.6, 0.1, 2.0], "range": [3.8, 3.1, 2.7], "range_without_RPBE": [2.6, 2.1, 1.8]}}, "from_the_gas": {"about": "Of an ideal gas that is trapped at every collision, and then either leaves or takes this step, on 15 sites a nm².", "collisions_per_site_and_s_at_10_Pa": [6600.0, 6000.0, 5500.0], "log10_chance_per_collision": {"rev-vdW-DF2": [-8.9, -8.0, -7.3], "r²SCAN+rVV10": [-10.0, -8.9, -8.0], "optB88-vdW": [-8.3, -7.4, -6.8], "RPBE": [-19.1, -16.4, -14.4], "range": [10.8, 9.0, 7.6], "range_without_RPBE": [1.7, 1.5, 1.2]}}}, "in_rev-vdW-DF2": {"apart": {"SiCl3CH3*": "no bond to the slab", "SiCl2CH3*": "Si to 1 Si", "Cl*": "Cl to 1 Mo and 1 Si"}, "along_the_path": {"before": {"eV_against_the_top_on_the_structures_mesh": -0.83, "parting_Si5–Cl6_Å": 2.05, "bonded": "no bond to the slab"}, "top": {"eV_against_the_top_on_the_structures_mesh": 0.0, "parting_Si5–Cl6_Å": 2.28, "bonded": "Si to 1 Si; Cl to 1 Si"}, "after": {"eV_against_the_top_on_the_structures_mesh": -1.16, "parting_Si5–Cl6_Å": 3.61, "bonded": "Si to 1 Si; Cl to 1 Si"}}, "at_the_top": {"bonds_to_the_slab_Å": {"Si5–Si(s)": [2.78], "Cl6–Si(s)": [2.49]}, "own_bonds_Å": {"C1–H2": 1.1, "C1–H3": 1.1, "C1–H4": 1.1, "C1–Si5": 1.88, "Si5–Cl6": 2.28, "Si5–Cl7": 2.09, "Si5–Cl8": 2.11}, "bader_charge_e": -0.28, "bader_charges_e": {"C1": -0.68, "H2": 0.03, "H3": 0.03, "H4": 0.03, "Si5": 2.47, "Cl6": -0.67, "Cl7": -0.74, "Cl8": -0.73}, "work_function_eV": {"clean": 5.07, "with_it": 4.9}, "largest_move_of_a_slab_atom_Å": 0.12, "wavenumbers_cm-1": "121i 28 33 47 65 71 119 141 185 232 244 255 281 418 511 676 795 809 1240 1402 1404 2951 3033 3041", "structure_Å": "C1 0.00 0.00 4.48; H2 0.52 0.94 4.72; H3 -1.08 0.14 4.60; H4 0.33 -0.78 5.18; Si5 0.41 -0.56 2.74; Cl6 -0.39 1.41 1.91; Cl7 2.49 -0.68 2.85; Cl8 -0.71 -2.35 2.71; Si(s) 0.54 -1.06 0.00; Si(s) -0.62 1.30 -0.56"}}, "notes": ["SiCl3CH3* is taken as it lands from the gas, with no full bond from its Si to the slab. A form with one may be much lower, and may be the one in which it lands on another face.", "In RPBE the reactant lies above the free molecule at this structure, so that method's rates here mean little."], "run_times": ["a search for a fragment's poses with the learned potential PET-MAD (68 atoms): 460 s on 16 vCPUs (AMD EPYC).", "a search for a step's saddles with the learned potential PET-MAD (68 atoms): 629 s on 16 vCPUs (Intel Xeon).", "rev-vdW-DF2 search for a saddle and its ends in our DFT code, with the learned potential PET-MAD choosing the steps, 2 runs (68 atoms): 635 to 842 s each on 16 vCPUs (Intel Xeon).", "rev-vdW-DF2 relaxation of a slab in our DFT code (60 atoms): 35 s on 16 vCPUs (Intel Xeon).", "rev-vdW-DF2 single point on a slab in our DFT code, with a search for lower electronic states, 3 runs (60 to 68 atoms): 21 to 159 s each on 16 vCPUs (AMD EPYC, Intel Xeon).", "r²SCAN+rVV10 single point on a slab in our DFT code, with a search for lower electronic states, 2 runs (60 to 68 atoms): 94 to 157 s each on 16 vCPUs (AMD EPYC, Intel Xeon).", "optB88-vdW single point on a slab in our DFT code, with a search for lower electronic states, 2 runs (60 to 68 atoms): 38 to 58 s each on 16 vCPUs (Intel Xeon).", "RPBE single point on a slab in our DFT code, with a search for lower electronic states, 2 runs (60 to 68 atoms): 33 to 76 s each on 16 vCPUs (Intel Xeon).", "searches for saddles and their ends with a learned potential, and not DFT (68 atoms): 23 s on one shared H100.", "rev-vdW-DF2 force constants of an adsorbate by finite differences in our DFT code, 2 runs (68 atoms): 285 to 500 s each on 16 vCPUs (AMD EPYC, Intel Xeon)."]}